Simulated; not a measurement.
{"fragment": "Ta(CH3OH)(CH3O)(NH)", "formula": "TaC2H8NO2", "face": "ε-TaN(10-11)", "about": "Part of a network of reactions for the thermal atomic layer deposition of TaN on itself. The slab was cut from the crystal at rev-vdW-DF2's lattice (a = 5.210, c = 2.913 Å), and is 9.2 Å thick, with its lowest 58% of atoms held and N outermost. In rev-vdW-DF2 it had the lowest surface energy of 12 endings with the film's own formula, of 4 low-index faces that aren't polar, each in its smallest cell. In rev-vdW-DF2's tests of this slab with Cl, CO and an adatom, a finer k-mesh than the energies' moved an energy of adsorption by up to 0.02 eV (0.7%), a wider cell (where the site was the same) by 0.006 eV (0.3%), and more held layers by 0.03 eV (1.1%), where the percentages are of those energies' mean size. Vibrations are taken on a rigid slab, so by the reduced mass the stretch of a bond to one of its N, other than H's, can be a quarter or more too low. The film is taken to be this form of the crystal, though it may grow in another, or be amorphous.", "method": "Plane-wave PAW DFT. rev-vdW-DF2 made the structures and vibrations, from starts that learned potentials proposed, and r²SCAN+rVV10, optB88-vdW and RPBE are single points on those structures. optB88-vdW is close kin to rev-vdW-DF2, so their agreement shows little, and RPBE has no dispersion, so it binds large fragments too weakly. A star marks what is adsorbed. Each fragment is alone in its cell on a clean face, where a film that grows is crowded and rough. Energies are electronic, with no zero-point energy unless they say so. The slab is Ta48N48, with its lowest 56 atoms held, in a cell of 1.12 nm² by 27.5 Å, with a dipole correction. Its k-mesh is 2×2 shifted for structures and 3×3 shifted for energies, which are extrapolated from a Gaussian smearing of 0.2 eV. Each energy had a search for lower electronic states. rev-vdW-DF2's also tested for a magnet, and the other methods have spin only where it found one. Free molecules and solids were relaxed in rev-vdW-DF2 too, in cells and meshes of their own, and each method has one cutoff for them and the slab. Atoms count as bonded within 1.22 times the sum of their covalent radii plus 0.1 Å, and hollows of different stacking aren't told apart. Wavenumbers are with the slab held still, so by the reduced mass the stretch of a bond to one of its atoms is too low, by up to about half where that atom is much the lighter.", "search": "The learned potential PET-MAD relaxed 112 starts, which were made by docking it at random sites. It then tried 96 changes to the lowest. Another learned potential relaxed 144 more starts. DFT relaxed 5 of the proposed structures.", "known_errors": ["Against 9 binding energies of H, O and small molecules on Ru, Rh and Ir, derived from measurements, the mean absolute error was 0.33 eV (29% of the mean size) in rev-vdW-DF2, 0.49 (43%) in r²SCAN+rVV10, 0.33 (29%) in optB88-vdW and 0.29 (25%) in RPBE. In rev-vdW-DF2, all of them were too strong. RPBE's error is mostly that of NH₃ and two alkanes, which it binds too weakly or not at all. In rev-vdW-DF2, 7 differences between them of over 0.2 eV (0.61 on average) were 25% off, and 100% had the right sign. So rev-vdW-DF2 missed our pass mark (0.2 eV and 25%, with differences under 50% off and 85% right in sign). Trends between faces are barely tested. No measured case had a halogen, a precursor or a large ligand, or was on Mo or a compound.", "In all 26 whole reactions that were checked against tabulated enthalpies (of metal halides, carbonyls and RuO₄), all four methods put the way from the gaseous precursor to the film too far uphill, by a mean 1.6 to 1.9 eV a molecule (47% to 57% of the mean size). Their spread doesn't show this error, and how it's shared among the steps is unknown.", "A random 75 early fragments were searched again, about three times as hard and from another seed. In rev-vdW-DF2 that found a state over 0.1 eV lower (3% of a mean formation energy) in 6 of them, by at most 0.8 eV. The larger ones among them had had about 50 to 65 starts on PET-MAD, where later ones have 112."], "first_starts_that_became_something_else_on_PET-MAD": {"Ta(CH3O)2(NH)* + H*": 13, "Ta(CH3O)(NH)* + CH3OH*": 4, "Ta(CH3OH)(NH)* + CH3O*": 1, "Ta(CH3O)(NH)* + CH3O* + H*": 1, "others": 1}, "formation_energy_eV": {"reaction": "Ta(solid) + 2 CH4(g) + 2 H2O(g) + NH3(g) → Ta(CH3OH)(CH3O)(NH)* + 3.5 H2(g)", "rev-vdW-DF2": -1.86, "r²SCAN+rVV10": -1.96, "optB88-vdW": -2.2, "RPBE": 0.25, "range": "2.45 eV, 156% of their mean size (0.34 eV without RPBE)", "signs": "differ, but only by RPBE's"}, "in_rev-vdW-DF2": {"bonded": "Ta to 1 N and 4 Ta; O to 1 Ta; N to 2 Ta", "bonds_to_the_slab_Å": {"Ta1–N(s)": [2.13], "Ta1–Ta(s)": [2.72, 2.97, 3.34, 3.38], "O12–Ta(s)": [2.15], "N13–Ta(s)": [2.17, 2.55]}, "own_bonds_Å": {"Ta1–O6": 2.13, "C2–O6": 1.46, "Ta1–O12": 2.04, "C8–O12": 1.44, "Ta1–N13": 2.0}, "bader_charge_e": -0.19, "bader_charges_e": {"Ta1": 1.59, "C2": 0.42, "O6": -1.15, "C8": 0.46, "O12": -1.19, "N13": -1.47}, "work_function_eV": {"clean": 4.28, "with_it": 3.03}, "d_band_centre_of_the_bonded_atoms_when_clean_eV": 0.9, "largest_move_of_a_slab_atom_Å": 0.14, "wavenumbers_cm-1": "71 81 96 109 121 131 138 140 156 166 173 221 227 357 391 432 441 535 636 676 746 966 1003 1103 1129 1143 1150 1337 1417 1419 1421 1432 1436 1453 2813 2912 2942 2993 3011 3028 3050 3321", "poses_and_their_eV_above_it_on_the_structures_mesh": [["Ta to 1 N and 4 Ta; O to 1 Ta; N to 2 Ta", 0.0], ["Ta to 1 N and 4 Ta; O to 1 Ta; N to 2 Ta", 0.06], ["Ta to 2 N and 4 Ta; N to 2 Ta", 0.23], ["Ta to 2 N and 4 Ta; N to 2 Ta", 0.26]], "structure_Å": "Ta1 0.00 0.00 1.28; C2 2.24 1.80 2.78; H3 3.30 1.71 3.07; H4 2.05 2.75 2.26; H5 1.59 1.70 3.66; O6 1.92 0.68 1.90; H7 2.50 0.68 1.07; C8 -2.05 -2.14 2.37; H9 -2.08 -1.48 3.24; H10 -2.98 -2.04 1.78; H11 -1.94 -3.19 2.69; O12 -0.92 -1.80 1.55; N13 -1.32 1.47 1.01; H14 -2.07 1.76 1.65; Ta(s) 0.81 0.27 -1.31; Ta(s) -2.64 0.28 -0.81; Ta(s) -0.51 -2.33 -0.50; Ta(s) -0.48 2.80 -0.49; N(s) 1.23 -1.30 0.11"}, "run_times": ["a search for a fragment's poses with the learned potential PET-MAD (110 atoms): 642 s on 16 vCPUs (AMD EPYC).", "relaxations with a learned potential, and not DFT (110 atoms): 43 s on one shared H100.", "rev-vdW-DF2 relaxation of a slab, 6 runs (96 to 110 atoms): 72 to 1,415 s each on 16 vCPUs (AMD EPYC, Intel Xeon).", "rev-vdW-DF2 single point on a slab, with a search for lower electronic states, 3 runs (96 to 110 atoms): 88 to 3,071 s each on 16 vCPUs (AMD EPYC, Intel Xeon).", "r²SCAN+rVV10 single point on a slab, with a search for lower electronic states, 2 runs (96 to 110 atoms): 280 to 522 s each on 16 vCPUs (AMD EPYC, Intel Xeon).", "optB88-vdW single point on a slab, with a search for lower electronic states, 2 runs (96 to 110 atoms): 127 to 162 s each on 16 vCPUs (AMD EPYC, Intel Xeon).", "RPBE single point on a slab, with a search for lower electronic states, 2 runs (96 to 110 atoms): 103 to 130 s each on 16 vCPUs (Intel Xeon).", "rev-vdW-DF2 force constants of an adsorbate by finite differences in the DFT code, 3 runs (110 atoms): 1,370 to 1,912 s each on 16 vCPUs (Intel Xeon)."]}